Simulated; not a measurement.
{"formula": "Cu4ZnFeGe2S8", "space_group": "Amm2", "property": "surface energy and band edges", "of": {"face": "(0 1 1)", "terminations": ["4 S, with Cu2FeGe at 0.75 Å beneath it as cut", "Cu2ZnGe, with 4 S at 0.77 Å beneath it as cut"]}, "method": {"name": "r²SCAN on a slab", "program": "dft"}, "notes": ["The cut breaks 4.1 Cu–S (2.28 Å), 2.1 Ge–S (2.26 Å) and 2.1 Zn–S (2.35 Å) bonds per nm², for the two new faces together.", "The slab's two sides differ, so its energy and stress are their means, and any pair of numbers is in the order of the terminations.", "The slab is bare and stoichiometric. A learned potential (PET-OMat) chose its cut.", "The remaining notes are on the crystal's structure and ground state.", "r²SCAN can choose the wrong magnetic order, or give one to a crystal that really has none."], "caution": "Some of these results are doubtful; see the notes after them.", "values": {"mean_surface_energy_J_per_m2": null, "ionisation_energy_eV": null, "electron_affinity_eV": null}, "structure": {"cell": {"a": 7.487, "b": 7.488, "c": 10.534}, "sites": [["Cu", "8f", 0.2512, 0.2492, 0], ["Zn", "2a", 0, 0, 0.2499], ["Fe", "2b", 0.5, 0, 0.7504], ["Ge", "2a", 0, 0, 0.7513], ["Ge", "2b", 0.5, 0, 0.2488], ["S", "4c", 0.2459, 0, 0.8761], ["S", "4c", 0.258, 0, 0.3769], ["S", "4d", 0, 0.2422, 0.6224], ["S", "4e", 0.5, 0.2457, 0.1248]], "relaxed_in": "r²SCAN", "starting_structure": "a calculated one from the Materials Project", "slab": {"atoms": 96, "thickness_A": 18.3, "surface_cell": {"a": 9.89, "b": 9.89, "gamma": 98.4}}}, "ground_state": {"method": "r²SCAN", "program": "dft", "energy_above_hull_meV_per_atom": 2, "magnetic_order": "antiferromagnetic"}, "notes_on_the_results": {"notes": ["As cut, the slab has an electric field inside, from a polar cut or from charge that passes between its sides, and it wasn't relaxed. Another termination of this face needn't have one. Such a field tilts a slab's levels, and makes its energy depend on its thickness. So its figures are unreliable, and none is given as a value.", "The remaining notes are on the crystal's structure and ground state.", "Without a U, the gap in r²SCAN of a compound with moments on an open d shell can be several times too narrow."], "on_the_method": {"known_error": "None applies, since it gives no value."}}, "run_times": {"this_property": ["The learned potential PET-OMat, first guess at the structure, which DFT may not use (32 atoms): 15 s on 4 vCPUs (AMD EPYC).", "The learned potential PET-OMat, screening and relaxations of candidate slabs, 5 runs: from 58 s (at most 96 atoms, 1 face) to 5.9 min (at most 177 atoms, 6 faces) on 16 vCPUs (AMD EPYC), summing to 12 min.", "r²SCAN single point, 21 runs (spin-polarised): from 51 s (32 atoms, 54 k-points) to 15 min (96 atoms, 45 k-points, cell with vacuum) on 16 vCPUs, summing to 1.8 h.", "r²SCAN single point, 2 runs (160 atoms, spin-polarised, cell with vacuum): 16 min (25 k-points) and 20 min (24 k-points) on 32 vCPUs (Intel Xeon).", "r²SCAN relaxation in a fixed cell, 5 runs (spin-polarised, cell with vacuum): from 2.5 min (64 atoms, 8 k-points, 6 steps) to 6.6 min (96 atoms, 8 k-points, 6 steps) on 16 vCPUs (AMD EPYC), summing to 18 min.", "r²SCAN relaxation in a fixed cell, 2 runs (160 atoms, spin-polarised, cell with vacuum): 6.6 min (6 k-points, 6 steps) and 7.5 min (9 k-points, 5 steps) on 32 vCPUs (AMD EPYC).", "r²SCAN single point with band energies, 4 runs (spin-polarised): from 24 s (32 atoms, 18 k-points, bands at 1 k-point) to 18 min (160 atoms, 6 k-points, bands at 14 k-points, cell with vacuum) on 16 vCPUs (AMD EPYC), summing to 29 min.", "r²SCAN single point with band energies (160 atoms, 25 k-points, bands at 10 k-points, spin-polarised, cell with vacuum): 18 min on 32 vCPUs (Intel Xeon).", "HSE06 single point with band energies (32 atoms, 18 k-points, bands at 5 k-points, spin-polarised): 2.0 min on 32 vCPUs (AMD EPYC).", "HSE06 single point, 2 runs (spin-polarised, cell with vacuum): 14 min (64 atoms, 6 k-points) and 22 min (96 atoms, 4 k-points) on 16 vCPUs (AMD EPYC).", "HSE06 single point, out of memory (96 atoms, 4 k-points, spin-polarised, cell with vacuum): 15 s on 16 vCPUs (AMD EPYC).", "Together these used 91 vCPU-hours.", "These runs were for 5 cuts of its faces together."]}}